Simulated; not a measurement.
{"formula": "CaCu4P2", "space_group": "P4_2/mnm", "property": "Seebeck coefficient against doping and temperature", "of": {"carriers": "electrons"}, "method": {"name": "Boltzmann equation at a constant relaxation time, on HSE06's bands with spin–orbit coupling, as our own script fitted them to its levels and r²SCAN's", "program": "The DFT code and BoltzTraP2 26.3.1", "known_error": "In our tests on five undoped semimetals at 300 K, it had the wrong sign in two, and missed the measured coefficients by 8 to 79 μV/K, while it gave another, Fe₂VAl, a false gap of about 1 eV. In later tests with the DFT code on ScAs and WSi₂, whose bands overlap by over 1 eV, it had the right signs, and missed their small coefficients by up to 7 μV/K. Our only test on a doped crystal whose bands overlap by over 0.1 eV in r²SCAN was Cu₃SbSe₄, which is really a semiconductor, and there it missed measured coefficients by up to 370 μV/K."}, "notes": ["Each mass is that of one parabolic band with as many electrons and the same conductivity or Seebeck coefficient. Those are of the electrons alone, and count the undoped crystal's own among them.", "The values without an axis are for grains of all orientations side by side.", "While one sign of carrier conducts, the coefficient depends on how the relaxation time changes with energy, and not on its length. The second set of values has scattering in proportion to the density of states, which in doped crystals missed measurements by more, nearly always falling short, and sometimes had the wrong sign. Among undoped semimetals it had the measured sign in CoSi, NbP, NbAs, TaAs and ScAs, but on r²SCAN's bands not in Fe₂VAl.", "Doping only moves the Fermi level in the static crystal's bands, which is crude at 10²¹ per cm³. Phonon drag and polarons are left out, and whether the crystal can be so doped or so heated isn't calculated."], "caution": "Some of these results are doubtful; see the notes after them.", "values": {"seebeck_coefficient_microvolt_per_K": null}, "structure": {"cell": {"a": 7.256, "c": 3.769}, "sites": [["Ca", "2a", 0, 0, 0], ["Cu", "8i", 0.1639, 0.5834, 0], ["P", "4f", 0.2805, 0.2805, 0]], "relaxed_in": "r²SCAN", "starting_structure": "a calculated one from the Materials Project"}, "ground_state": {"method": "r²SCAN", "program": "dft", "energy_above_hull_meV_per_atom": 0, "magnetic_order": "none"}, "notes_on_the_results": {"notes": ["The fit to HSE06's levels misses by more than our check allows. So the figures are only a guide, and aren't counted as this crystal's values.", "The bands are r²SCAN's, corrected by a fit to HSE06's own levels at 63 k-points. Near the edges the fit misses a point that is left out of it by about 50 meV, on average.", "The bands have an overlap of 1.09 eV, against an overlap of 0.93 eV in r²SCAN with spin–orbit coupling. A narrow gap or an overlap can change much with the method, and these results with it.", "Within 0.3 eV of their bottom, the conduction bands have minima at a point near k = (0, 0, 0.24) (2 valleys). Here k is in the reciprocal axes of the conventional cell. Near the valence band's top the fit misses one of HSE06's own levels by 109 meV. Valleys with a barrier of under 15 meV between them count as one.", "BoltzTraP2 interpolated the bands from 665 k-points that symmetry leaves distinct, and misses further points in and around the overlap by about 12 meV.", "If the real crystal has a gap, even HSE06 may leave it too narrow or closed, since the structure was relaxed without one, which can move the bonds that set it.", "The undoped crystal's own electrons and holes change the coefficient by 10 μV/K or more up to 10²¹ per cm³ at 300 K, up to 10²¹ at 600 K and up to 10²¹ at 900 K, and the second set's often at heavier doping and lower temperature too. Those values hang on the overlap, and on giving electrons and holes the same relaxation time.", "The undoped values hang on the overlap, and the coefficient above all on the assumption that electrons and holes have the same relaxation time.", "The highest power factor is sought among the dopings of 10¹⁷ to 10²¹ per cm³ that give the coefficient the carriers' own sign, and leave the Fermi level within 0.5 eV of the overlap. At 600 and 900 K it is still rising at one of those limits. At 300, 600 and 900 K its coefficient is under 100 μV/K in size, so the carriers' own conduction of heat would leave a poor thermoelectric.", "The remaining notes are on the crystal's structure and ground state.", "Learned potentials relaxed some other structures of this formula and put them higher, and DFT didn't calculate them, so one may still be lower."]}, "run_times": {"this_property": ["r²SCAN+SOC single point with band energies, 16 runs (14 atoms, 252 k-points): from 19 s (bands at 9 k-points) to 57 s (bands at 53 k-points) on 16 vCPUs (AMD EPYC), summing to 12 min.", "Gaussian-process model of a hybrid's correction to the bands, 5 runs: 2 to 3 s each on 4 vCPUs, summing to 11 s.", "HSE06+SOC single point with band energies, 9 runs (14 atoms, 45 k-points, bands at 6 k-points, light settings): 5.2 to 6.9 min each on 32 vCPUs, summing to 54 min.", "BoltzTraP2, band interpolation and Boltzmann transport (14 atoms, 12 bands, 665 irreducible k-points): 13 s on 4 vCPUs (Intel Xeon).", "BoltzTraP2, band interpolation and search for valleys (14 atoms, 12 bands, 665 irreducible k-points): 10 s on 4 vCPUs (Intel Xeon).", "Together these used 32 vCPU-hours."]}}